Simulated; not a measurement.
{"formula": "CaLa2SbN", "space_group": "P4/mmm", "property": "plasma frequency and Fermi velocity", "method": {"name": "r²SCAN+rVV10", "program": "The DFT code and BoltzTraP2 26.3.1", "known_error": "In our tests on 28 metals, its plasma frequencies missed the measured ones by 13% in the median and were mostly too high, most of all in the magnets Fe and FeSn, at 1.7 and 2.6 times the measured."}, "notes": ["BoltzTraP2 interpolated the bands from 165 irreducible k-points. The sums over the Fermi surface are at 300 K, without spin–orbit coupling. The plasma frequency is Drude's, unscreened. All electrons are taken to have one mean free path λ, which isn't calculated. Correlations that make electrons heavier are left out."], "values": {"plasma_frequency_eV": 4.39, "rms_fermi_velocity_1e5_m_per_s": 5.45, "resistivity_times_mean_free_path_1e-16_ohm_m2": 14.6, "lowest_plasma_frequency_eV": 4.31, "highest_plasma_frequency_eV": 4.54, "resistivity_times_mean_free_path_along_best_axis_1e-16_ohm_m2": 14.0, "resistivity_times_mean_free_path_along_worst_axis_1e-16_ohm_m2": 15.0}, "structure": {"cell": {"a": 5.048, "c": 4.889}, "sites": [["Ca", "1a", 0, 0, 0], ["La", "2e", 0, 0.5, 0.5], ["Sb", "1c", 0.5, 0.5, 0], ["N", "1b", 0, 0, 0.5]], "relaxed_in": "r²SCAN+rVV10", "starting_structure": "a calculated one from the Alexandria database"}, "ground_state": {"method": "r²SCAN+rVV10", "program": "dft", "energy_above_hull_meV_per_atom": 70, "magnetic_order": "none"}, "notes_on_the_results": {"notes": ["The plasma frequency is 4.31 eV in the ab plane and 4.54 along c, with a root mean square of 4.39. On their own k-mesh, these sums have 0.62 states per eV and atom at the Fermi level.", "The resistivity times λ is 15.0 × 10⁻¹⁶ Ω m² in the ab plane and 14.0 along c, with a harmonic mean of 14.6."]}, "run_times": {"this_property": ["r²SCAN+rVV10 single point with band energies, 2 runs (5 atoms, 360 k-points): 11 s (bands at 70 k-points) and 13 s (bands at 165 k-points) on 4 vCPUs (AMD EPYC).", "r²SCAN+rVV10 single point with band energies (5 atoms, 360 k-points, bands at 320 k-points): 7 s on 16 vCPUs (AMD EPYC).", "BoltzTraP2, band interpolation and Boltzmann transport, 2 runs (5 atoms, 5 bands): 7 s (70 irreducible k-points) and 8 s (165 irreducible k-points) on 4 vCPUs (AMD EPYC).", "Together these used 4.5 vCPU-minutes."]}}